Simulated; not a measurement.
{"formula": "Ag2Cl13", "space_group": "P-1", "property": "Bader charges", "method": {"name": "r²SCAN+rVV10, with Bader's analysis of the density", "program": "our DFT code", "known_error": "In our tests on over 100 crystals, our DFT code's and VASP's mean charges of an element differed by 0.01 e in the median, and by about 0.3 e at most, in perchlorates, where our DFT code's match a calculation with all the electrons."}, "notes": ["Sites are numbered by element in the order of the structure's list, and are given only where an element's atoms differ by 0.05 e or more.", "A Bader charge is not an oxidation state: in a salt it's usually smaller, and in an alloy it also counts how the atoms share the space.", "Our own script averages the atoms' charges, and gives any maximum of the density on a bond between two like atoms of a non-metal or metalloid to those atoms.", "Electrons between the atoms, as in an electride, count as an atom's unless the density has a maximum there.", "The remaining notes are on the crystal's structure and ground state.", "DFT overbinds the Cl₃⁻ ion. In our test of the free ion, Cl⁻ and Cl₂ bind by 1.07 eV in CCSD(T), but by 1.50 in r²SCAN and 1.29 in HSE06. So a crystal that holds it can seem more stable than it is, by about that difference for each ion. In our tests on three salts of Br₃⁻ and I₃⁻, which are measured from the solid halogens, r²SCAN and HSE06 differed by under 0.1 eV, against 0.6 to 0.7 for those of F₃⁻.", "Without a U, r²SCAN+rVV10 can turn an insulating oxide or halide with moments into a metal.", "r²SCAN+rVV10 can give a metal moments that are too large, or that the real one lacks, and can choose the wrong order."], "caution": "The crystal's structure or ground state is in some doubt; see the notes after the results.", "values": {"mean_charges_e": {"Ag": 0.87, "Cl": -0.13}, "charges_of_unlike_sites_e": {"Cl1": -0.38, "Cl2": -0.01, "Cl3": 0.03, "Cl4": -0.34, "Cl5": 0.05, "Cl6": -0.31, "Cl7": -0.1}, "mean_basin_volumes_Å3": {"Ag": 16.7, "Cl": 27.7}}, "structure": {"cell": {"a": 6.791, "b": 7.637, "c": 7.701, "alpha": 96.04, "beta": 90.6, "gamma": 82.51}, "sites": [["Ag", "2i", 0.1095, 0.2773, 0.9524], ["Cl", "1a", 0, 0, 0], ["Cl", "2i", 0.1311, 0.8394, 0.3548], ["Cl", "2i", 0.1482, 0.7191, 0.5744], ["Cl", "2i", 0.1967, 0.5725, 0.9163], ["Cl", "2i", 0.3627, 0.2566, 0.5099], ["Cl", "2i", 0.4042, 0.1364, 0.8217], ["Cl", "2i", 0.3464, 0.3553, 0.2711]], "relaxed_in": "r²SCAN+rVV10", "starting_structure": "a calculated one from the Open Quantum Materials Database"}, "ground_state": {"method": "r²SCAN+rVV10", "program": "our DFT code", "energy_above_hull_meV_per_atom": 61, "magnetic_order": "ferromagnetic", "kind_of_order_is_decided_in_this_method": false}, "notes_on_the_results": {"notes": ["The remaining notes are on the crystal's structure and ground state.", "The crystal's relaxation moved far from the starting structure.", "The magnetic order is undecided, since a rougher run with opposed spins, which are slight within the atomic spheres, ended near or below parallel spins and wasn't followed up."]}, "run_times": {"this_property": ["Our DFT code, r²SCAN+rVV10 single point with Bader charges (15 atoms, 240 k-points, spin-polarised): 2.8 min on 16 vCPUs (Intel Xeon)."]}}